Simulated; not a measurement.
{"formula": "Rh3Se8", "space_group": "R-3", "property": "surface energy and work function", "of": {"face": "(1 0 -1 1)", "terminations": ["2 Se, with 2 Rh at 0.71 Å beneath it as cut", "2 Se, with Rh at 0.69 Å beneath it as cut"]}, "method": {"name": "r²SCAN on a slab", "program": "dft", "known_error": "In our r²SCAN tests, work functions were 0.2 eV too low on average and up to 0.7 (37 faces of 16 crystals), and five elements' mean surface energies within 21% of measurement; compounds' are untested."}, "notes": ["The surface stress is rough: in our test on one face of a metal, it went from 0.8 to 1.9 N/m with the mesh and the thickness.", "The cut breaks 8.3 Rh–Se (2.50 to 2.52 Å) bonds per nm², for the two new faces together.", "The slab's two sides differ, so its energy and stress are their means, and any pair of numbers is in the order of the terminations.", "The slab is bare and stoichiometric. A learned potential (PET-OMat) chose its cut and starting positions, from which r²SCAN relaxed it, with its middle held. A reconstruction may have been missed, and no other thickness was tried."], "structure": {"cell": {"a": 8.569, "c": 10.288}, "sites": [["Rh", "9d", 0.5, 0, 0.5], ["Se", "6c", 0, 0, 0.1204], ["Se", "18f", 0.0142, 0.2588, 0.373]], "relaxed_in": "r²SCAN", "starting_structure": "a measured one from the Crystallography Open Database", "slab": {"atoms": 22, "thickness_A": 12.0, "surface_cell": {"a": 6.02, "b": 6.02, "gamma": 90.8}}}, "values": {"mean_surface_energy_J_per_m2": 0.69, "work_function_eV": [4.66, 5.44], "mean_tensile_surface_stress_averaged_over_directions_N_per_m": 1.2, "outer_atoms_move_out_from_slab_middle_A": [{"Se": 0.02}, {"Se": 0.0}]}, "ground_state": {"method": "r²SCAN", "program": "dft", "energy_above_hull_meV_per_atom": 0, "magnetic_order": "none"}, "run_times": {"this_property": ["The learned potential PET-OMat, first guess at the structure, which DFT may not use (11 atoms): 9 s on 4 vCPUs (Intel Xeon).", "The learned potential PET-OMat, screening and relaxations of candidate slabs, 3 runs (at most 112 atoms): from 81 s (1 face) to 5.2 min (12 faces) on 16 vCPUs (AMD EPYC), summing to 8.0 min.", "r²SCAN relaxation in a fixed cell, 4 runs (cell with vacuum): from 61 s (22 atoms, 36 k-points, 6 steps) to 3.3 min (33 atoms, 30 k-points, 12 steps) on 16 vCPUs (AMD EPYC), summing to 8.0 min.", "r²SCAN single point, 8 runs: from 34 s (11 atoms, 1,008 k-points) to 2.4 min (66 atoms, 36 k-points, cell with vacuum) on 16 vCPUs (AMD EPYC), summing to 9.0 min.", "Together these used 6.7 vCPU-hours.", "These runs were for 4 cuts of its faces together."]}}